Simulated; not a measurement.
{"series": "A molecule breaks one of a surface atom's bonds (the etchant: H₂O₂; the proton's relay: none; the surface: Si(110), with one H on each top Si atom; the site: 1; the bond: to *Si (a back bond); the atom's bonds to the solid: 3)", "what_changes": "the atom's end groups", "about": "These values are gathered from the members' own records, and the series may have further members that aren't given here. A pair of members is compared in the methods that have both. The methods disagree on it if two put it in opposite orders, each by more than any stated margin, and it's otherwise too close to tell if one is within that margin. Signs are counted likewise. A percentage is null where the mean size is within the margin. Agreement between methods doesn't show that they're right.", "quantities": [{"quantity": "the reaction energy, in eV", "methods_and_checks": ["Plane-wave PAW DFT on slabs in VASP 6.6.1, with no zero-point terms. A learned potential proposed the structures, r²SCAN+rVV10 converged them, and any other method is a single point on those. Where 17 saddles from the same search were set against experiments, mostly for small molecules on silicon and metals, r²SCAN+rVV10's energy from the gas was off by 0.38 eV on average (70% of their mean size), and too low in 16. Against seven measured activation energies of eliminations from silanes, halodisilanes and germanes in the gas, r²SCAN+rVV10 with zero-point terms was off by 0.18 eV on average (8%), and missed our mark on the changes between like reactions (0.28 eV off, or about 100% of their mean size). On those molecules ωB97M-V (7%) and CCSD(T) (5%) met our marks. The highest step of one atom's removal didn't predict the measured activation energies of eight whole etches of Si and SiO₂, and missed our mark. Three of those, all by halogens or their atoms, had a stage for which no path to a stable product was found, and the other five were off by 0.8 eV on average (about 80%). These checks, and any counts of repeated searches, are from calculations in our DFT code, another code. The quickest 26 of 28 steps that were searched afresh in both codes had the same sort of outcome, though in one a search found only a part of the path. Their r²SCAN+rVV10 barriers and other energies differed by a mean 0.018 eV (under 2%), and by at most 0.05 eV but for two reaction energies (0.13 and 0.28 eV), whose searches probably found different products. The other 2 weren't compared. RPBE has no dispersion term, so can put a state that dispersion binds, as it does a large adsorbed molecule, far too high. The methods' agreement is therefore also counted without it."], "members": [{"member": "(OH)", "note": "Its own record lists a doubt. A search for the etchant's first reaction there has a record of its own.", "r²SCAN+rVV10": -4.81, "HSE06-D3(BJ)": -4.55, "rev-vdW-DF2": -4.48, "RPBE": -3.87}, {"member": "F", "note": "Its own record lists a doubt. A search for the etchant's first reaction there has a record of its own.", "r²SCAN+rVV10": -4.86, "HSE06-D3(BJ)": -4.62, "rev-vdW-DF2": -4.53, "RPBE": -3.88}, {"member": "H", "note": "Its own record lists a doubt. A search for the etchant's first reaction there has a record of its own.", "r²SCAN+rVV10": -4.44, "HSE06-D3(BJ)": -4.19, "rev-vdW-DF2": -4.16, "RPBE": -3.53}], "agreement": {"margin": 0.03, "all methods but RPBE": {"on_each_member's_sign": {"agree": 3, "disagree": 0}, "on_each_pair's_order": {"agree": 3, "disagree": 0}}, "all methods": {"on_each_member's_sign": {"agree": 3, "disagree": 0}, "on_each_pair's_order": {"agree": 2, "disagree": 0, "too_close_to_tell": 1}}, "HSE06-D3(BJ) against r²SCAN+rVV10": {"on_each_member's_sign": {"agree": 3, "disagree": 0}, "on_each_pair's_order": {"agree": 3, "disagree": 0}, "mean_difference": 0.25, "mean_absolute_difference_as_percent_of_the_mean_size": 5.3, "mean_absolute_difference_in_changes_between_members_as_percent_of_their_mean_size": 4.8}, "rev-vdW-DF2 against r²SCAN+rVV10": {"on_each_member's_sign": {"agree": 3, "disagree": 0}, "on_each_pair's_order": {"agree": 3, "disagree": 0}, "mean_difference": 0.313, "mean_absolute_difference_as_percent_of_the_mean_size": 6.7, "mean_absolute_difference_in_changes_between_members_as_percent_of_their_mean_size": 11.9}, "RPBE against r²SCAN+rVV10": {"on_each_member's_sign": {"agree": 3, "disagree": 0}, "on_each_pair's_order": {"agree": 2, "disagree": 0, "too_close_to_tell": 1}, "mean_difference": 0.943, "mean_absolute_difference_as_percent_of_the_mean_size": 20.1, "mean_absolute_difference_in_changes_between_members_as_percent_of_their_mean_size": 16.7}}}]}